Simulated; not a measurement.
{"formula": "Ba2SrZn3", "space_group": "P4/mmm", "property": "orbital make-up of the electronic states", "method": {"name": "r²SCAN, with Löwdin's projections of the states", "program": "our DFT code", "known_error": "In our tests on 61 crystals, our DFT code and VASP agreed within 0.05 eV on a centre and 1 point on a share nine times in ten, but another choice of orbitals often changes a share by 10 to 60% of itself, and typically moves a centre by 0.1 eV, or by 0.3 for an early metal's d and 0.7 for a metal's p."}, "notes": ["Our DFT code projects the states on free atoms' orbitals, made orthogonal by Löwdin's method, and our own script averages over energy, so counts and shares are approximate.", "A shell's centre is the mean energy of the middle 80% of its filled states, over all its element's atoms, and its marks are the means around their 10% and 90% points. Its count includes its share of the bonds, so a formally empty shell has one too.", "In our tests against measurement (in arXiv:1505.05245 and arXiv:2007.11150), r²SCAN put the d states of Zn and Cd 1.6 to 3.2 eV too high.", "Energies are from the Fermi level, and states are counted down to −17 eV. A shell may have gaps between its marks, so its centre is a mean and needn't be a level. Weight in a distant band can pull a mark far out, and the centre too.", "Densities of states are of both spins, and are converged to about 5%, except beside narrow peaks and in dips. Those at the Fermi level are averaged over about 0.1 eV, so beside a steep edge they take in its tail.", "The rest of the states lies in shells that aren't named, such as most elements' outer s, or in no orbital, as between the atoms. Most metals' empty p shells aren't projected on, so their neighbours' counts and shares take in part of that weight.", "The empty d shells of Ba and Sr are projected on for the shares, and not for the counts.", "The d shells of Ba and Sr are wide enough to take in part of the neighbours' states, so their weight at the Fermi level can be too high.", "These states are calculated without spin–orbit coupling, which would split Ba 5p."], "structure": {"cell": {"a": 4.009, "c": 12.017}, "sites": [["Ba", "2g", 0, 0, 0.328], ["Sr", "1a", 0, 0, 0], ["Zn", "1d", 0.5, 0.5, 0.5], ["Zn", "2h", 0.5, 0.5, 0.1527]], "relaxed_in": "r²SCAN", "starting_structure": "a calculated one from the Alexandria database"}, "values": {"filled_shells": {"Ba 5p": {"electrons_per_atom": 6.0, "centre_eV": -14.05, "lower_mark_eV": -14.3, "upper_mark_eV": -13.8}, "Zn 3d": {"electrons_per_atom": 10.0, "centre_eV": -7.21, "lower_mark_eV": -7.3, "upper_mark_eV": -7.1}}, "states_at_the_fermi_level_per_eV_per_atom": 0.68, "mean_states_per_eV_per_atom_in_ranges_from_the_fermi_level": {"−1.5 to 0 eV": 0.64, "−0.3 to 0 eV": 0.9, "0 to 0.3 eV": 0.64, "0 to 1.5 eV": 0.69}, "shares_at_the_fermi_level_percent": {"Ba 5d": 44, "Sr 4d": 19, "the rest": 37}, "states_at_the_fermi_level_per_eV_per_atom_of_its_element": {"Ba 5d": 0.9, "Sr 4d": 0.77, "Zn 3d": 0.005}}, "ground_state": {"method": "r²SCAN", "program": "our DFT code", "energy_above_hull_meV_per_atom": 42, "magnetic_order": "none"}, "notes_on_the_results": {"notes": ["Within 1.5 eV of the Fermi level the density of states, per eV and atom and averaged over about 0.1 eV, is highest (1.00) at −0.25 eV. It stays above half of that from −1.03 to +1.28 eV. Within 1.5 eV of the Fermi level it is lowest (0.14) at the lower end of that range."]}, "run_times": {"this_property": ["Our DFT code, r²SCAN single point with density of states, 2 runs (6 atoms, 243 k-points, 1,536-point k-mesh for the density of states): 38 s each on 4 vCPUs (AMD EPYC).", "Of these, the runs added for the analysis of the shells (methods run: r²SCAN) used 2.5 vCPU-minutes.", "Of these, the runs added for the analysis of the Fermi level (methods run: r²SCAN) used 2.5 vCPU-minutes.", "A calculation may also rest on runs that weren't added for it."]}}